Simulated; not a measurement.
{"formula": "TmVO4", "space_group": "I4_1/a", "property": "band gap", "method": {"name": "HSE06, without phonons or spin–orbit coupling", "program": "our DFT code", "known_error": "In our tests on 35 oxides of early transition metals to which it gave over 4 eV, HSE06's gap was always wider than the measured one, mostly an edge of absorption, by 1.0 eV on average."}, "notes": ["Real 4f levels can lie within the gap, and absorb light below it.", "The remaining notes are on the crystal's structure and ground state.", "Tm is calculated as trivalent, with its 4f electrons held in the core, so their moment and levels are left out. Its PAW file is pslibrary's, regenerated with an added f projector that was set by agreement with VASP.", "Tm's empty 4f level may really lie below the conduction band, and narrow the gap."], "caution": "The crystal's structure or ground state is in some doubt; see the notes after the results.", "values": {"band_gap_eV": 4.23, "gap_type": "direct", "valence_top_at": "Γ", "conduction_bottom_at": "Γ", "least_direct_gap_eV": 4.23}, "measured": ["Measured on TmVO4 (I41/amd): band gap 3.7 eV (optical measurement)."], "structure": {"origin_choice": 2, "cell": {"a": 4.972, "c": 10.996}, "sites": [["Tm", "4a", 0, 0.25, 0.125], ["V", "4b", 0, 0.25, 0.625], ["O", "16f", 0.1494, 0.006, 0.2938]], "relaxed_in": "r²SCAN", "starting_structure": "a calculated one from the Open Quantum Materials Database"}, "ground_state": {"method": "r²SCAN", "program": "our DFT code", "energy_above_hull_meV_per_atom": 22, "band_gap_eV": 3.01, "magnetic_order_without_4f_moments": "none"}, "notes_on_the_results": {"notes": ["The remaining notes are on the crystal's structure and ground state.", "The crystal lies 22 meV per atom above another structure of this formula, one from the Materials Project in space group I4_1/amd."]}, "run_times": {"this_property": ["Our DFT code, HSE06 single point with band energies (12 atoms, 4×4×4 k-mesh, bands at 2 k-points): 37 s on 16 vCPUs (AMD EPYC)."]}}